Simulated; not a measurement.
{"formula": "RbCeNiSe3", "space_group": "Cmcm", "property": "refractive index and optical absorption", "method": {"name": "r²SCAN+rVV10 by independent particles, moved to HSE06's gap, without excitons, local fields, phonons or spin–orbit coupling", "program": "dft", "known_error": "We have no test on magnets, and in our tests on 54 other crystals with direct gaps over 1.2 eV, it missed the refractive index measured below the gap by 3% on average."}, "notes": ["Spin–orbit coupling, which is left out, splits a partly filled f shell, and may change the gap and this spectrum markedly.", "HSE06 can open a false gap in a magnetic chalcogenide, pnictide or intermetallic compound of V, Cr, Fe, Co or Ni that is really a metal, or make a real gap far too wide: in one of our tests three times the measured one.", "The onsets share the error of HSE06's gap. In our tests on 44 magnetic insulators of 3d metals, HSE06 missed the measured gap, mostly an edge of absorption, by 0.7 eV on average, and was usually too wide.", "The remaining notes are on the crystal's structure and ground state.", "r²SCAN leaves the 4f electron of trivalent Ce at the Fermi level, which can make an insulator a metal. A partly filled 4f shell has several states in r²SCAN, and a calculation can end in one that is up to 0.1 eV per atom above the lowest.", "r²SCAN's large moments can open a gap in a chalcogenide or pnictide of Fe, Co or Ni that is really a metal, as FeSe is, though a real gap may also be over twice as wide.", "r²SCAN+rVV10 can choose the wrong magnetic order, or give one to a crystal that really has none."], "caution": "Some of these results are doubtful; see the notes after them.", "values": {"refractive_index_at_long_wavelengths": 2.92, "electronic_permittivity": 8.55, "refractive_index_at_589_nm": 2.64, "refractive_index_at_589_nm_by_polarisation": {"along a": 2.85, "along b": 2.53, "along c": 2.53}, "birefringence_at_long_wavelengths": 0.861, "birefringence_at_589_nm": 0.331, "abbe_number": null, "onset_of_direct_absorption_at_1_per_μm_eV": 1.18, "onset_above_band_gap_eV": 0.0, "onset_of_direct_absorption_at_10_per_μm_eV": 1.3, "direct_absorption_at_589_nm_per_μm": 11, "efficiency_of_an_ideal_solar_cell_0.5_μm_thick_by_direct_absorption_percent": 33.2}, "structure": {"cell": {"a": 4.134, "b": 14.727, "c": 10.901}, "sites": [["Rb", "4c", 0, 0.2597, 0.25], ["Ce", "4a", 0, 0, 0], ["Ni", "4c", 0, 0.5361, 0.25], ["Se", "4c", 0, 0.9449, 0.25], ["Se", "8f", 0, 0.3739, 0.5663]], "relaxed_in": "r²SCAN+rVV10", "starting_structure": "a calculated one from the Alexandria database"}, "ground_state": {"method": "r²SCAN+rVV10", "program": "dft", "energy_above_hull_meV_per_atom": 53, "magnetic_order": "antiferromagnetic"}, "notes_on_the_results": {"notes": ["Every transition is moved up by 0.62 eV, which makes the least direct gap 1.18 eV, as in HSE06. That is also its band gap.", "The transition across r²SCAN+rVV10's least direct gap is forbidden or nearly so: its Kane energy 2|p|²/m is under 0.01 eV. The first transition at that point whose mean Kane energy is 1 eV or more lies 2.72 eV higher.", "The polarisations' onsets lie close together: their spread, from where one reaches 1 per μm to where all do, is 0.08 eV.", "Up to 8 eV, the mean ε₂, smoothed by 0.1 eV, has peaks of 11 at 1.4 eV, 4.8 at 2.8 eV and 5.8 at 4.8 eV.", "Light of 589 nm lies above the direct gap, so the index there is the real part of a complex one, which we haven't tested and which can change fast with the wavelength. The mean index rises by 0.1935 from 656 to 486 nm, for an Abbe number of 8.5, which doesn't count, since the crystal absorbs at or near those wavelengths.", "Sunlight (AM1.5G) offers 41.2 mA/cm² above the band gap of 1.18 eV, of which a film 500 nm thick on a mirror, with no reflection at its front, absorbs 40.9. With only the radiative loss of a perfect absorber with that gap, a film's efficiency would be 33.2%. That is as uncertain as the absorption near the edge.", "The shift exceeds the gap that it corrects, so the strength of the absorption near the edge is uncertain. Where that absorption is strong, the index is uncertain too, even at long wavelengths. In a magnet one shift for all transitions is crude, and those within an ion's own shell, which colour many such crystals, are missing. Its magnetic order, with its orbitals, has less symmetry than the given structure, and so adds to any difference between polarisations. Domains, or warmth, would average that part out. r²SCAN+rVV10 misplaces the f levels of Ce, so the transitions from or to them are unreliable.", "The order of its spins splits polarisations that the given structure makes alike, so the spread of the onsets is unsure, and the birefringence may owe something to that order.", "The remaining notes are on the crystal's structure and ground state.", "In its magnetic order, a distortion strains the crystal by up to 0.4% and shifts atoms by up to 0.08 Å, which is averaged out in the structure that is given."]}, "run_times": {"this_property": ["HSE06 single point with band energies (24 atoms, 12 k-points, bands at 7 k-points, spin-polarised): 2.0 h on 32 vCPUs (Intel Xeon).", "r²SCAN+rVV10 single point with independent-particle optics, 2 runs (24 atoms, 72 k-points, spin-polarised): 5.3 min (1 k-point for the optics, 105 empty bands) and 3.5 h (186 empty bands, k·p interpolation between the k-points) on 16 vCPUs.", "Together these used 120 vCPU-hours."]}}